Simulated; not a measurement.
{"molecule": "Ge(OH)(dmap)", "what": "The cross section and rate for the ionisation of (1-dimethylamino-2-propoxo)(hydroxo)germanium by electrons, with its polarisability, in the gas", "formula": "C5H13GeNO2", "ligands": {"OH": "hydroxo", "dmap": "1-dimethylamino-2-propoxo"}, "about": "Each species is calculated as one molecule in vacuum, in its lowest form found. Molecules are chosen to fill series, and some have never been made.", "series": ["The ions of M(OH)(dmap), in the gas", "The ions of Ge(OH)X, in the gas"], "method": {"structure": "The lowest form found of the neutral, a singlet, from starts that the learned potential OrbMol-v2 proposed. It was relaxed in ωB97X-D3(BJ), in PySCF.", "cross_section": "The binary-encounter-Bethe (BEB) model of Kim and Rudd (Phys. Rev. A 50, 3954), a formula with no fitted constant, on the binding and kinetic energies of Hartree–Fock orbitals from PySCF 2.15.1. Those are in def2-TZVP. The level with the largest share (95%) of the orbital that ωB97X-D3(BJ)'s ion lacks is moved to ωB97M-V's vertical ionisation energy, as is any that lies above that, and the others keep Hartree–Fock's energies, which are often too deep. The rates depend strongly on those levels, so they're rougher than the peak. It's the total over all the ions that a collision gives, but leaves out excitation followed by autoionisation. Orbitals of like energies are listed together. Atoms beyond Ne have that basis uncontracted, and SBKJC core potentials, after Huo and Kim (Chem. Phys. Lett. 319, 576). Ionisation from those cores is left out.", "on_G₀W₀'s_levels": "The same sum, on ωB97X-D3(BJ)'s orbitals in that basis, with their binding energies from PySCF's G₀W₀ (density-fitted, by analytic continuation), and with no level moved. Each estimates a band of the photoelectron spectrum, without spin–orbit coupling, though beyond about 20 eV a real band often breaks up into satellites. Levels that DFT puts deeper than 40 eV only keep DFT's energies, and are marked so. A level's make-up is Löwdin's, in the free atoms' orbitals.", "dipole_and_polarisability": "ωB97M-V without its VV10 term, in PySCF, with all electrons in x2c-TZVPPall and diffuse functions. The polarisability is the electronic part alone, from the dipole in small static fields."}, "checks_against_measurements": ["On 13 measured peak cross sections of main-group molecules (etchants, CO2 and halides of Si, Ga, Ge and Sn), BEB on Hartree–Fock's levels is off by a mean of 1.54 Å² (20.6%), and it misses the limits that were set beforehand (20% in values, 50% in their differences, and 85% of those with the right sign). Its mean signed error is -9.8%, and its largest is 3.71 Å². Its differences between related molecules are 38% off, and 10 of the 11 that are clearly not zero have the right sign. On those 13, BEB on G₀W₀'s levels is off by 22.7%, and misses the limits too. On 7 more (alcohols, oxides of nitrogen and C2H2), which are too few to judge, the two are off by 12.5% and 20.6%, or 16.1% and 19.5% with a rough value for SiMe4.", "The rates, and the cross sections away from the peak, aren't checked.", "On 240 measured photoelectron bands up to 20 eV, of 50 small closed-shell molecules with no metal (matched in order), G₀W₀ is off by a mean of 0.24 eV (1.6%) and at most 1.0 eV, which passes the limit of 3% that was set beforehand. On 58 measured first bands of closed shells, many with heavy atoms, G₀W₀ is off by a mean of 0.15 eV (1.3%) and at most 0.5 eV, which passes the limit of 3% that was set beforehand. Radicals' aren't checked.", "On 16 measured polarisabilities (of hydrides, halides, three metallocenes and OsO4), ωB97M-V is off by a mean of 0.31 Å³ (3.6%), which passes the limit of 6% that was set beforehand, as do its trends. It had no case like this one, so this counts as unchecked."], "vertical_ionisation_energy_eV": {"ωB97M-V": 8.29, "PBE0-D3(BJ)": 8.07, "r²SCAN-D4": 7.96, "B2GP-PLYP-D3(BJ)": 8.21}, "Hartree–Fock_orbitals_[binding_eV,kinetic_eV,electrons]": [[8.7, 27.7, 2, "moved to the ionisation energy"], [11.0, 52.9, 2], [11.5, 52.0, 2], [12.1, 46.6, 2], [12.8, 51.1, 2], [13.7, 37.9, 4], [14.1, 42.9, 2], [14.6, 36.8, 2], [14.8, 31.5, 2], [15.1, 38.6, 2], [15.4, 34.6, 2], [15.7, 27.7, 2], [16.0, 39.9, 2], [17.3, 35.7, 4], [18.2, 32.0, 4], [19.7, 31.0, 2], [21.3, 38.5, 2], [23.2, 38.3, 2], [25.9, 37.1, 2], [26.7, 37.0, 2], [28.0, 40.8, 2], [34.3, 53.2, 2], [34.6, 71.3, 2], [35.8, 59.7, 2], [306.3, 436.0, 10], [424.9, 601.9, 2], [558.0, 794.4, 4]], "BEB_cross_section_Å²": {"10 eV": 0.395, "12 eV": 0.939, "15 eV": 2.46, "20 eV": 6.6, "30 eV": 13.3, "50 eV": 19.3, "70 eV": 20.9, "100 eV": 20.6, "200 eV": 16.7, "500 eV": 9.95, "1000 eV": 6.06}, "its_peak": {"eV": 80, "Å²": 21.0}, "BEB_rate_coefficient_for_Maxwellian_electrons_m³_per_s": {"kT = 2 eV": {"value": 5.6e-16, "with_the_methods'_highest_and_lowest_ionisation_energies": [5.6e-16, 6.7e-16]}, "kT = 3 eV": {"value": 4e-15, "with_the_methods'_highest_and_lowest_ionisation_energies": [4e-15, 4.4e-15]}, "kT = 5 eV": {"value": 2.5e-14, "with_the_methods'_highest_and_lowest_ionisation_energies": [2.5e-14, 2.6e-14]}, "kT = 10 eV": {"value": 1.3e-13, "with_the_methods'_highest_and_lowest_ionisation_energies": [1.3e-13, 1.4e-13]}}, "on_G₀W₀'s_levels": {"G₀W₀_levels_[binding_eV,kinetic_eV,electrons,make-up]": [[8.4, 33.7, 2, "31% Ge 4p, 29% Ge 4s"], [9.6, 56.2, 2, "70% O 2p"], [10.1, 56.8, 2, "57% O 2p, 22% N 2p"], [10.7, 55.0, 2, "70% O 2p"], [11.3, 45.6, 2, "42% O 2p"], [12.7, 38.6, 4, "40% C 2p, 26% H 1s"], [12.9, 41.6, 2, "37% C 2p, 23% O 2p"], [13.8, 35.3, 6, "49% C 2p, 27% H 1s"], [14.3, 33.4, 2, "58% C 2p, 26% H 1s"], [14.7, 40.0, 2, "41% C 2p, 27% O 2p"], [14.8, 28.5, 2, "59% C 2p, 36% H 1s"], [15.8, 37.1, 2, "35% C 2p, 29% O 2p"], [16.0, 33.0, 2, "44% C 2p"], [16.7, 32.7, 4, "48% C 2p"], [17.8, 31.0, 2, "33% C 2p, 23% N 2p"], [19.1, 39.0, 2, "26% C 2p, 25% H 1s"], [20.7, 39.0, 2, "31% H 1s, 29% C 2s"], [22.8, 38.1, 2, "45% C 2s, 26% H 1s"], [23.7, 38.2, 2, "46% C 2s, 29% H 1s"], [24.3, 42.4, 2, "47% C 2s"], [29.1, 59.0, 2, "30% O 2s, 25% N 2s"], [29.3, 71.5, 2, "72% O 2s"], [30.2, 53.7, 2, "29% O 2s, 22% C 2s"], [280.3, 435.5, 10, "99% C 1s", "DFT's"], [393.7, 601.4, 2, "100% N 1s", "DFT's"], [521.6, 793.8, 4, "100% O 1s", "DFT's"]], "BEB_cross_section_Å²": {"10 eV": 0.358, "12 eV": 1.28, "15 eV": 3.51, "20 eV": 8.61, "30 eV": 16.2, "50 eV": 22.6, "70 eV": 24.1, "100 eV": 23.6, "200 eV": 18.9, "500 eV": 11.1, "1000 eV": 6.77}, "its_peak": {"eV": 76, "Å²": 24.2}, "BEB_rate_coefficient_for_Maxwellian_electrons_m³_per_s": {"kT = 2 eV": 7.1e-16, "kT = 3 eV": 5.2e-15, "kT = 5 eV": 3.2e-14, "kT = 10 eV": 1.6e-13}, "agreement": "Its first level, at 8.41 eV, is 1% above ωB97M-V's vertical ionisation energy. Its peak is 15% above that on Hartree–Fock's levels, and its rate at kT = 3 eV is 30% above theirs."}, "in_ωB97M-V": {"dipole_moment_D": 4.16, "mean_polarisability_Å³": 16.4}, "atoms_in_ωB97X-D3(BJ)_Å": "Ge 0.000 0.000 0.000; O 0.037 -0.681 -1.713; H -0.358 -0.055 -2.329; O -0.248 -1.568 0.904; C 0.721 -2.587 0.805; C 0.137 -3.841 0.165; C 1.937 -2.082 0.004; N 2.085 -0.627 0.199; C 2.959 -0.026 -0.815; C 2.536 -0.294 1.557; H 1.053 -2.841 1.833; H -0.230 -3.602 -0.845; H -0.707 -4.211 0.765; H 0.892 -4.643 0.093; H 2.863 -2.608 0.298; H 1.761 -2.239 -1.068; H 3.986 -0.427 -0.742; H 2.544 -0.240 -1.808; H 2.990 1.063 -0.668; H 3.539 -0.711 1.752; H 2.570 0.799 1.669; H 1.823 -0.696 2.288", "run_times": ["ωB97X-D3(BJ) relaxations of a neutral species, with its vibrations, and its single points in four functionals and with spin–orbit coupling, and its ions at that structure, its Hartree–Fock orbitals and its dipole in small fields, in PySCF (22 atoms): 1,603 s on 8 vCPUs (AMD EPYC).", "ωB97X-D3(BJ) single points of a neutral and its cation, with the neutral's Hartree–Fock orbitals and G0W0 levels, in PySCF (22 atoms): 235 s on 8 vCPUs (Intel Xeon)."]}